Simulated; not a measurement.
{"formula": "ThAu2In", "space_group": "Fm-3m", "property": "surface energy and work function", "of": {"face": "(1 1 0)", "termination": "ThAu2In, with ThAu2In at 2.53 Å beneath it as cut"}, "method": {"name": "r²SCAN on a slab", "program": "dft", "known_error": "In our r²SCAN tests, work functions were 0.2 eV too low on average and up to 0.7 (37 faces of 16 crystals), and five elements' mean surface energies within 21% of measurement; compounds' are untested."}, "notes": ["The surface stress is rough: in our test on one face of a metal, it went from 0.8 to 1.9 N/m with the mesh and the thickness.", "The cut breaks 11.1 Au–Au (3.57 Å), 11.1 Au–In (3.09 Å), 11.1 Th–Au (3.09 Å) and 11.1 Th–In (3.57 Å) bonds per nm², for the two new faces together.", "The slab is bare and stoichiometric. A learned potential (PET-OMat) chose its cut and starting positions, from which r²SCAN relaxed it. A reconstruction may have been missed, and no other thickness was tried.", "The values leave out spin–orbit coupling."], "structure": {"cell": {"a": 7.145}, "sites": [["Th", "4a", 0, 0, 0], ["Au", "8c", 0.25, 0.25, 0.25], ["In", "4b", 0.5, 0.5, 0.5]], "relaxed_in": "r²SCAN", "starting_structure": "a measured one from the Crystallography Open Database", "slab": {"atoms": 24, "thickness_A": 15.2, "surface_cell": {"a": 5.05, "b": 7.14, "gamma": 90.0}}}, "values": {"surface_energy_J_per_m2": 1.04, "work_function_eV": 3.97, "tensile_surface_stress_averaged_over_directions_N_per_m": 2.6, "outer_atoms_move_out_from_slab_middle_A": {"Th": -0.28, "Au": 0.2, "In": 0.09}}, "ground_state": {"method": "r²SCAN", "program": "dft", "energy_above_hull_meV_per_atom": 0, "magnetic_order": "none"}, "run_times": {"this_property": ["The learned potential PET-OMat, first guess at the structure, which DFT may not use (4 atoms): 8 s on 4 vCPUs (AMD EPYC).", "The learned potential PET-OMat, screening and relaxations of candidate slabs, 3 runs (at most 112 atoms): from 26 s (1 face) to 83 s (8 faces) on 16 vCPUs, summing to 2.3 min.", "r²SCAN relaxation in a fixed cell (24 atoms, 48 k-points, cell with vacuum, 7 steps): 5 s on one H100 GPU.", "r²SCAN relaxation in a fixed cell, 4 runs (cell with vacuum): from 19 s (16 atoms, 64 k-points, 5 steps) to 63 s (32 atoms, 40 k-points, 7 steps) on 16 vCPUs (AMD EPYC), summing to 2.1 min.", "r²SCAN single point, 5 runs: from 31 s (4 atoms, 1,936 k-points) to 3.3 min (24 atoms, 88 k-points, cell with vacuum) on 4 vCPUs (Intel Xeon), summing to 6.8 min.", "r²SCAN single point, 4 runs: from 15 s (16 atoms, 121 k-points, cell with vacuum) to 35 s (32 atoms, 77 k-points, cell with vacuum) on 16 vCPUs (AMD EPYC), summing to 95 s.", "Together these used 2.1 vCPU-hours and 5 s of an H100.", "These runs were for 5 cuts of its faces together."]}}